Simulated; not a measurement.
{"formula": "MnFeP", "space_group": "Pnma", "property": "Bader charges", "method": {"name": "r²SCAN, with Bader's analysis of the density", "program": "our DFT code", "known_error": "In our tests on over 100 crystals, our DFT code's and VASP's mean charges of an element differed by 0.01 e in the median, and by about 0.3 e at most, in perchlorates, where our DFT code's match a calculation with all the electrons."}, "notes": ["A Bader charge is not an oxidation state: in a salt it's usually smaller, and in an alloy it also counts how the atoms share the space.", "Our own script averages the atoms' charges, and gives any maximum of the density on a bond between two like atoms of a non-metal or metalloid to those atoms.", "Electrons between the atoms, as in an electride, count as an atom's unless the density has a maximum there.", "The remaining notes are on the crystal's structure and ground state.", "A real form can lie above another if it is made at high pressure or temperature. DFT can also misrank two forms, as r²SCAN puts rutile above anatase, and hcp Co above bcc.", "r²SCAN puts the magnetic metals Cr, Fe and Co too low in energy beside many of their compounds, so one that has been made can seem unstable, most of all where that element is among its competing phases.", "r²SCAN can give a metal moments that are too large, or that the real one lacks, and can choose the wrong order.", "r²SCAN's large moments on Mn made several metals' volumes over 5% too large in our tests."], "values": {"mean_charges_e": {"Mn": 0.85, "Fe": 0.09, "P": -0.94}, "mean_basin_volumes_Å3": {"Mn": 10.1, "Fe": 10.3, "P": 14.4}}, "structure": {"cell": {"a": 5.876, "b": 3.57, "c": 6.624}, "sites": [["Mn", "4c", 0.0188, 0.25, 0.1768], ["Fe", "4c", 0.1553, 0.25, 0.5626], ["P", "4c", 0.2819, 0.25, 0.8754]], "relaxed_in": "r²SCAN", "starting_structure": "a calculated one from the Materials Project"}, "ground_state": {"method": "r²SCAN", "program": "our DFT code", "energy_above_hull_meV_per_atom": 36, "magnetic_order": "ferromagnetic"}, "notes_on_the_results": {"notes": ["The remaining notes are on the crystal's structure and ground state.", "The crystal lies 36 meV per atom above another structure of this formula, one built by analogy with a form of MnNiP, in space group P-62m."]}, "run_times": {"this_property": ["Our DFT code, r²SCAN single point with Bader charges (12 atoms, 672 k-points, spin-polarised): 47 s on 16 vCPUs (AMD EPYC)."]}}